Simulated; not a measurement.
{"formula": "NaAl2O2(PO4)", "space_group": "C2/c", "property": "relaxed structure and formation energy", "method": {"name": "r²SCAN", "program": "dft", "known_error": "On oxides and halides in our tests, it missed measured formation enthalpies by 0.07 eV per atom and volumes by 1% on average. Its competing phases and elements may have used any of our builds. Put on one zero, their energies agreed within 0.13 meV per atom in nine of ten, but about one magnetic run in fifty ended in another state."}, "notes": ["A learned potential took the relaxation's first steps, and DFT finished it. No distortion of lower symmetry was looked for, except any that an order of spins or orbitals brings, so the crystal may be unstable against one.", "The hull is built from a list of measured and predicted phases of these elements, in the same method. Most of those were relaxed by a learned potential and then loosely by DFT, which in a few left the potential's cell as it was.", "A label such as O1 counts that element's sites, in the structure's order.", "The formation energy is relative to bcc Na, fcc Al, black P (measured enthalpies usually start from red P or else from white P, which lies higher) and O₂ molecules.", "Our list of phases has no other structure of this formula, so none was compared.", "The gap in r²SCAN is typically 20 to 30% too narrow, by our tests."], "values": {"formation_energy_eV_per_atom": -2.864, "energy_above_hull_meV_per_atom": 41, "cohesive_energy_eV_per_atom": 5.73, "band_gap_eV": 5.31, "gap_is_direct": false, "least_direct_gap_eV": 5.35, "density_g_per_cm3": 2.93, "volume_Å3_per_atom": 11.54, "magnetic_order": "none", "dimensions_of_bonding": 3, "is_polar": false, "nearest_neighbours_Å": {"P–O": 1.53, "Al–O": 1.77, "Na–O": 2.36}, "neighbours": {"Na": "8 O (6 at 2.36 to 2.54 and 2 at 2.96 Å)", "Al": "5 O at 1.77 to 1.97 Å [AlO₅ trigonal bipyramid]", "P": "4 O (2 at 1.53 and 2 at 1.54 Å)", "O1": "1 P at 1.53 Å, 1 Al at 1.82 Å (P–O–Al 148°) and 1 Na at 2.54 Å", "O2": "3 Al (1 at 1.77, 1 at 1.78 and 1 at 1.97 Å) and 1 Na at 2.96 Å", "O3": "1 P at 1.54 Å, 1 Al at 1.87 Å (P–O–Al 139°) and 2 Na at 2.36 and 2.48 Å"}, "shortest_distances_of_other_pairs_Å": {"Al–Al": 2.73, "Na–P": 2.97, "Na–Al": 3.53, "Na–Na": 3.53}, "lowest_mixture_of_other_formulas": [{"formula": "Na3Al3(PO4)4", "space_group": "C2/c", "share_of_atoms": 0.433, "formation_energy_eV_per_atom": -2.747, "structure_is_by_analogy": true}, {"formula": "Al2O3", "space_group": "R-3c", "share_of_atoms": 0.333, "formation_energy_eV_per_atom": -3.308, "structure_is_from": "the Materials Project"}, {"formula": "Na3Al(PO4)2", "space_group": "C2/c", "share_of_atoms": 0.233, "formation_energy_eV_per_atom": -2.619, "structure_is_by_analogy": true}], "energy_above_that_mixture_meV_per_atom": 41}, "structure": {"cell": {"a": 8.484, "b": 10.625, "c": 5.627, "beta": 114.45}, "sites": [["Na", "4e", 0, 0.1006, 0.25], ["Al", "8f", 0.1285, 0.4212, 0.1554], ["P", "4e", 0, 0.8097, 0.25], ["O", "8f", 0.0857, 0.267, 1.0005], ["O", "8f", 0.1234, 0.4447, 0.4657], ["O", "8f", 0.132, 0.1023, 0.7115]], "relaxed_in": "r²SCAN", "before_relaxation": {"source": "a calculated one from the Alexandria database", "space_group": "C2/c", "cell": {"a": 8.553, "b": 10.788, "c": 5.69, "beta": 114.2}, "sites": [["Na", "4e", 0, 0.1, 0.25], ["Al", "8f", 0.1281, 0.4213, 0.1535], ["P", "4e", 0, 0.8083, 0.25], ["O", "8f", 0.0834, 0.2679, 0.9996], ["O", "8f", 0.1238, 0.446, 0.4636], ["O", "8f", 0.1327, 0.1041, 0.7137]]}}, "notes_on_the_results": {"notes": ["Through its 8 O, Na shares edges with 2 Na, 4 Al and 3 P, and corners with 4 Al. Through its 5 O, Al shares edges with 2 Na and 2 Al, and corners with 2 Na, 2 Al (Al–O–Al 134°) and 2 P. Through its 4 O, P shares edges with 3 Na, and corners with 4 Al.", "No moments survive from a start with parallel spins.", "The band gap is indirect, from the zone-boundary point k = (0, 1, 0) to Γ. The least direct gap lies at Γ. Here k is in the reciprocal axes of the conventional cell."]}, "run_times": {"relaxation_and_ground_state": ["The learned potential PET-MAD, first guess at the structure, which DFT may not use (20 atoms): 21 s on 4 vCPUs (AMD EPYC).", "r²SCAN single point (20 atoms, 36 k-points, spin-polarised): 14 s on 4 vCPUs (Intel Xeon).", "r²SCAN single point (20 atoms, 175 k-points): 6 s on 16 vCPUs (Intel Xeon).", "r²SCAN relaxation (20 atoms, 36 k-points, 5 steps): 6 s on 16 vCPUs (AMD EPYC).", "r²SCAN single point with band energies (20 atoms, 36 k-points, bands at 109 k-points): 20 s on 16 vCPUs (Intel Xeon).", "r²SCAN single point with band energies (20 atoms, 36 k-points, bands at 20 k-points): 11 s on 4 vCPUs (Intel Xeon).", "Together these used 12 vCPU-minutes."]}}